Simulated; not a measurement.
{"material": "amorphous Dy₀.₉Si₀.₁O₁.₅₅ on 4H-SiC", "family": "amorphous insulators on GaN and silicon carbide", "design": {"channel": "4H-SiC", "host": "Dy", "guest": "Si", "share": 0.1, "nitrogen": 0}, "what": "one periodic stack of amorphous Dy₀.₉Si₀.₁O₁.₅₅ and 4H-SiC(0001), with two interfaces", "formula": "Dy32C120H24O68Si124", "method": "Quenched from the melt with the learned potential PET-MAD, and partly relaxed in r²SCAN (our DFT code) with the channel's inner planes held. The barriers use this stack's line-up, HSE06 edges for the channel, and dielectric-dependent PBE0 edges for the vibrating glass. The channel is two mirrored halves, whose backs are capped with hydrogen and face each other across a gap.", "check_against_measurements": {"summary": "Barriers for holes were compared with 18 photoemission values from three groups, mostly of simple oxides on GaN. A change of insulator within one group's values was 0.63 eV off, against 1.03 eV for predicting no change, but among the metal oxides alone it was hardly better than predicting no change. Barriers for electrons failed the same check (1.6 eV off, no better than no change), and oxynitrides, the interface's own dipole and the other properties are unchecked.", "properties": {"barrier for holes": {"bar": "missed, with an error in a change of 0.63 eV, where 0.5 was allowed and predicting no change gives 1.03", "least_change_taken_as_resolved": "0.65 eV"}}, "failed": {"barrier for electrons": "an error in a change of 1.63 eV, against a bar of 0.50 and 1.60 for predicting no change"}}, "known_limit": "Against 12 measured cases on GaN and SiC, ten of this method's conduction edges were within about 0.8 eV, as often high as low. MgO's was about 3 eV too low, and that of an oxide of Al and Ti 1.5 eV too high. So a change in the barrier for electrons between insulators was no better than predicting none. Where our DFT code holds a lanthanide's 4f shell in the core, it uses pslibrary's PAW files with an added f projector. That projector was set by agreement with VASP, so a repeat in VASP isn't wholly independent.", "caveats": ["The learned potential treated Dy as Y. DFT has Dy with its 4f shell in the core, so the edges leave out any 4f levels.", "By our own rule, a cell is partly crystallised if its cations' strongest Bragg peak is over half a perfect crystal's. Glassy ones have 0.15 to 0.4 of it, and some lie between.", "The hybrid's gaps of these glasses can miss those of real films by about 2 eV either way. Silica's is 9.9 eV against a measured 8.9 (Afanas'ev and Stesmans, 2000), and MgO's barriers on GaN are 2.3 eV for holes and 0.1 for electrons, against a measured 1.2 and 2.8 (Supardan and colleagues, 2019)."], "quench_ps": 13.8, "partly_crystallised": false, "strongest_bragg_peak_of_the_cations": 0.241, "barriers_ev": {"electrons": 0.243, "holes": 2.245}, "r2scan_gap_at_one_k_point_ev": 2.384, "largest_force_left_ev_angstrom": 0.1, "structure_from_learned_potential": {"lattice_angstrom": [[9.228, 5.328, 0.0], [-9.228, 5.328, 0.0], [0.0, 0.0, 45.181]], "sites_fractional": [["Si", 0.0048, 0.5069, 0.6064], ["Si", 0.1697, 0.8399, 0.606], ["Si", 0.9965, 0.998, 0.606], ["Si", 0.1671, 0.3351, 0.6081], ["Si", 0.3369, 0.6734, 0.6084], ["Si", 0.3286, 0.1682, 0.6072], ["Si", 0.505, 0.5047, 0.6078], ["Si", 0.6694, 0.8373, 0.6066], ["Si", 0.5009, 0.0018, 0.6062], ["Si", 0.6614, 0.3267, 0.6071], ["Si", 0.8373, 0.6687, 0.6074], ["Si", 0.836, 0.1724, 0.6064], ["C", 0.1714, 0.6721, 0.5929], ["C", 0.3361, 0.0057, 0.5925], ["C", 0.1637, 0.1683, 0.593], ["C", 0.3352, 0.5036, 0.5949], ["C", 0.5011, 0.8348, 0.593], ["C", 0.4984, 0.3348, 0.5934], ["C", 0.6706, 0.6699, 0.5934], ["C", 0.8335, 0.0039, 0.5924], ["C", 0.6677, 0.1666, 0.5922], ["C", 0.832, 0.4988, 0.5939], ["C", 1.0, 0.8335, 0.5922], ["C", 0.0034, 0.3381, 0.5932], ["Si", 0.168, 0.6676, 0.551], ["Si", 0.3339, 0.0013, 0.5509], ["Si", 0.1661, 0.1671, 0.5511], ["Si", 0.3335, 0.5007, 0.5517], ["Si", 0.4997, 0.8332, 0.551], ["Si", 0.4996, 0.3335, 0.5513], ["Si", 0.6675, 0.6671, 0.5512], ["Si", 0.8332, 0.0007, 0.5508], ["Si", 0.6668, 0.1666, 0.5507], ["Si", 0.8328, 0.4997, 0.5514], ["Si", 0.9996, 0.833, 0.5507], ["Si", 0.0007, 0.334, 0.5511], ["C", 0.1667, 0.5, 0.537], ["C", 0.3333, 0.8333, 0.537], ["C", 0.1667, 1.0, 0.537], ["C", 0.3333, 0.3333, 0.537], ["C", 0.5, 0.6667, 0.537], ["C", 0.5, 0.1667, 0.537], ["C", 0.6667, 0.5, 0.537], ["C", 0.8333, 0.8333, 0.537], ["C", 0.6667, 1.0, 0.537], ["C", 0.8333, 0.3333, 0.537], ["C", 0.0, 0.6667, 0.537], ["C", 0.0, 0.1667, 0.537], ["Si", 0.1667, 0.5, 0.4951], ["Si", 0.3333, 0.8333, 0.4951], ["Si", 0.1667, 1.0, 0.4951], ["Si", 0.3333, 0.3333, 0.4951], ["Si", 0.5, 0.6667, 0.4951], ["Si", 0.5, 0.1667, 0.4951], ["Si", 0.6667, 0.5, 0.4951], ["Si", 0.8333, 0.8333, 0.4951], ["Si", 0.6667, 1.0, 0.4951], ["Si", 0.8333, 0.3333, 0.4951], ["Si", 0.0, 0.6667, 0.4951], ["Si", 0.0, 0.1667, 0.4951], ["C", 0.1667, 0.6667, 0.4811], ["C", 0.3333, 0.0, 0.4811], ["C", 0.1667, 0.1667, 0.4811], ["C", 0.3333, 0.5, 0.4811], ["C", 0.5, 0.8333, 0.4811], ["C", 0.5, 0.3333, 0.4811], ["C", 0.6667, 0.6667, 0.4811], ["C", 0.8333, 0.0, 0.4811], ["C", 0.6667, 0.1667, 0.4811], ["C", 0.8333, 0.5, 0.4811], ["C", 0.0, 0.8333, 0.4811], ["C", 0.0, 0.3333, 0.4811], ["Si", 0.1667, 0.6667, 0.4393], ["Si", 0.3333, 0.0, 0.4393], ["Si", 0.1667, 0.1667, 0.4393], ["Si", 0.3333, 0.5, 0.4393], ["Si", 0.5, 0.8333, 0.4393], ["Si", 0.5, 0.3333, 0.4393], ["Si", 0.6667, 0.6667, 0.4393], ["Si", 0.8333, 0.0, 0.4393], ["Si", 0.6667, 0.1667, 0.4393], ["Si", 0.8333, 0.5, 0.4393], ["Si", 0.0, 0.8333, 0.4393], ["Si", 0.0, 0.3333, 0.4393], ["C", 1.0, 0.5, 0.4255], ["C", 0.1667, 0.8333, 0.4255], ["C", 0.0, 0.0, 0.4255], ["C", 0.1667, 0.3333, 0.4255], ["C", 0.3333, 0.6667, 0.4255], ["C", 0.3333, 0.1667, 0.4255], ["C", 0.5, 0.5, 0.4255], ["C", 0.6667, 0.8333, 0.4255], ["C", 0.5, 1.0, 0.4255], ["C", 0.6667, 0.3333, 0.4255], ["C", 0.8333, 0.6667, 0.4255], ["C", 0.8333, 0.1667, 0.4255], ["Si", 1.0, 0.5, 0.3836], ["Si", 0.1667, 0.8333, 0.3836], ["Si", 0.0, 0.0, 0.3836], ["Si", 0.1667, 0.3333, 0.3836], ["Si", 0.3333, 0.6667, 0.3836], ["Si", 0.3333, 0.1667, 0.3836], ["Si", 0.5, 0.5, 0.3836], ["Si", 0.6667, 0.8333, 0.3836], ["Si", 0.5, 1.0, 0.3836], ["Si", 0.6667, 0.3333, 0.3836], ["Si", 0.8333, 0.6667, 0.3836], ["Si", 0.8333, 0.1667, 0.3836], ["C", 0.1667, 0.6667, 0.3697], ["C", 0.3333, 0.0, 0.3697], ["C", 0.1667, 0.1667, 0.3697], ["C", 0.3333, 0.5, 0.3697], ["C", 0.5, 0.8333, 0.3697], ["C", 0.5, 0.3333, 0.3697], ["C", 0.6667, 0.6667, 0.3697], ["C", 0.8333, 0.0, 0.3697], ["C", 0.6667, 0.1667, 0.3697], ["C", 0.8333, 0.5, 0.3697], ["C", 0.0, 0.8333, 0.3697], ["C", 0.0, 0.3333, 0.3697], ["H", 0.1667, 0.6667, 0.346], ["H", 0.3333, 0.0, 0.346], ["H", 0.1667, 0.1667, 0.346], ["H", 0.3333, 0.5, 0.346], ["H", 0.5, 0.8333, 0.346], ["H", 0.5, 0.3333, 0.346], ["H", 0.6667, 0.6667, 0.346], ["H", 0.8333, 0.0, 0.346], ["H", 0.6667, 0.1667, 0.346], ["H", 0.8333, 0.5, 0.346], ["H", 0.0, 0.8333, 0.346], ["H", 0.0, 0.3333, 0.346], ["Si", 0.995, 0.4972, 0.0007], ["Si", 0.1644, 0.8342, 0.9981], ["Si", 0.0001, 0.0022, 0.0001], ["Si", 0.1635, 0.3341, 0.9999], ["Si", 0.3378, 0.6663, 0.998], ["Si", 0.3289, 0.1684, 0.9998], ["Si", 0.5012, 0.5049, 0.9998], ["Si", 0.6719, 0.8405, 0.0018], ["Si", 0.4974, 0.0014, 0.0003], ["Si", 0.6636, 0.3345, 0.0017], ["Si", 0.8345, 0.6668, 0.0003], ["Si", 0.8293, 0.1696, 0.9998], ["C", 0.1674, 0.6658, 0.0112], ["C", 0.3311, 0.0009, 0.0135], ["C", 0.1648, 0.1687, 0.0143], ["C", 0.333, 0.5012, 0.0135], ["C", 0.4992, 0.8343, 0.0133], ["C", 0.4979, 0.336, 0.0133], ["C", 0.668, 0.6699, 0.0141], ["C", 0.8359, 0.0072, 0.0144], ["C", 0.6635, 0.1667, 0.0145], ["C", 0.832, 0.5, 0.0149], ["C", 0.0003, 0.8347, 0.0139], ["C", 0.9965, 0.3331, 0.0142], ["Si", 0.1671, 0.6665, 0.0548], ["Si", 0.3325, 0.0, 0.0554], ["Si", 0.1662, 0.1668, 0.0557], ["Si", 0.3333, 0.5004, 0.0555], ["Si", 0.4992, 0.833, 0.0556], ["Si", 0.4994, 0.3339, 0.0556], ["Si", 0.6669, 0.6671, 0.0558], ["Si", 0.8343, 0.0019, 0.056], ["Si", 0.6662, 0.1664, 0.0561], ["Si", 0.8333, 0.5001, 0.0562], ["Si", 0.0005, 0.8338, 0.0555], ["Si", 0.9991, 0.3328, 0.0559], ["C", 0.1667, 0.5, 0.0695], ["C", 0.3333, 0.8333, 0.0695], ["C", 0.1667, 1.0, 0.0695], ["C", 0.3333, 0.3333, 0.0695], ["C", 0.5, 0.6667, 0.0695], ["C", 0.5, 0.1667, 0.0695], ["C", 0.6667, 0.5, 0.0695], ["C", 0.8333, 0.8333, 0.0695], ["C", 0.6667, 1.0, 0.0695], ["C", 0.8333, 0.3333, 0.0695], ["C", 0.0, 0.6667, 0.0695], ["C", 0.0, 0.1667, 0.0695], ["Si", 0.1667, 0.5, 0.1115], ["Si", 0.3333, 0.8333, 0.1115], ["Si", 0.1667, 1.0, 0.1115], ["Si", 0.3333, 0.3333, 0.1115], ["Si", 0.5, 0.6667, 0.1115], ["Si", 0.5, 0.1667, 0.1115], ["Si", 0.6667, 0.5, 0.1115], ["Si", 0.8333, 0.8333, 0.1115], ["Si", 0.6667, 1.0, 0.1115], ["Si", 0.8333, 0.3333, 0.1115], ["Si", 0.0, 0.6667, 0.1115], ["Si", 0.0, 0.1667, 0.1115], ["C", 0.1667, 0.6667, 0.1254], ["C", 0.3333, 0.0, 0.1254], ["C", 0.1667, 0.1667, 0.1254], ["C", 0.3333, 0.5, 0.1254], ["C", 0.5, 0.8333, 0.1254], ["C", 0.5, 0.3333, 0.1254], ["C", 0.6667, 0.6667, 0.1254], ["C", 0.8333, 0.0, 0.1254], ["C", 0.6667, 0.1667, 0.1254], ["C", 0.8333, 0.5, 0.1254], ["C", 0.0, 0.8333, 0.1254], ["C", 0.0, 0.3333, 0.1254], ["Si", 0.1667, 0.6667, 0.1672], ["Si", 0.3333, 0.0, 0.1672], ["Si", 0.1667, 0.1667, 0.1672], ["Si", 0.3333, 0.5, 0.1672], ["Si", 0.5, 0.8333, 0.1672], ["Si", 0.5, 0.3333, 0.1672], ["Si", 0.6667, 0.6667, 0.1672], ["Si", 0.8333, 0.0, 0.1672], ["Si", 0.6667, 0.1667, 0.1672], ["Si", 0.8333, 0.5, 0.1672], ["Si", 0.0, 0.8333, 0.1672], ["Si", 0.0, 0.3333, 0.1672], ["C", 1.0, 0.5, 0.181], ["C", 0.1667, 0.8333, 0.181], ["C", 0.0, 0.0, 0.181], ["C", 0.1667, 0.3333, 0.181], ["C", 0.3333, 0.6667, 0.181], ["C", 0.3333, 0.1667, 0.181], ["C", 0.5, 0.5, 0.181], ["C", 0.6667, 0.8333, 0.181], ["C", 0.5, 1.0, 0.181], ["C", 0.6667, 0.3333, 0.181], ["C", 0.8333, 0.6667, 0.181], ["C", 0.8333, 0.1667, 0.181], ["Si", 1.0, 0.5, 0.2229], ["Si", 0.1667, 0.8333, 0.2229], ["Si", 0.0, 0.0, 0.2229], ["Si", 0.1667, 0.3333, 0.2229], ["Si", 0.3333, 0.6667, 0.2229], ["Si", 0.3333, 0.1667, 0.2229], ["Si", 0.5, 0.5, 0.2229], ["Si", 0.6667, 0.8333, 0.2229], ["Si", 0.5, 1.0, 0.2229], ["Si", 0.6667, 0.3333, 0.2229], ["Si", 0.8333, 0.6667, 0.2229], ["Si", 0.8333, 0.1667, 0.2229], ["C", 0.1667, 0.6667, 0.2369], ["C", 0.3333, 0.0, 0.2369], ["C", 0.1667, 0.1667, 0.2369], ["C", 0.3333, 0.5, 0.2369], ["C", 0.5, 0.8333, 0.2369], ["C", 0.5, 0.3333, 0.2369], ["C", 0.6667, 0.6667, 0.2369], ["C", 0.8333, 0.0, 0.2369], ["C", 0.6667, 0.1667, 0.2369], ["C", 0.8333, 0.5, 0.2369], ["C", 0.0, 0.8333, 0.2369], ["C", 0.0, 0.3333, 0.2369], ["H", 0.1667, 0.6667, 0.2606], ["H", 0.3333, 0.0, 0.2606], ["H", 0.1667, 0.1667, 0.2606], ["H", 0.3333, 0.5, 0.2606], ["H", 0.5, 0.8333, 0.2606], ["H", 0.5, 0.3333, 0.2606], ["H", 0.6667, 0.6667, 0.2606], ["H", 0.8333, 0.0, 0.2606], ["H", 0.6667, 0.1667, 0.2606], ["H", 0.8333, 0.5, 0.2606], ["H", 0.0, 0.8333, 0.2606], ["H", 0.0, 0.3333, 0.2606], ["O", 0.8774, 0.4799, 0.6944], ["O", 0.8201, 0.3619, 0.9148], ["O", 0.4696, 0.3451, 0.6929], ["Dy", 0.9482, 0.1464, 0.7392], ["O", 0.5803, 0.7246, 0.9209], ["O", 0.8429, 0.6675, 0.6447], ["O", 0.213, 0.5863, 0.6939], ["O", 0.3178, 0.1665, 0.964], ["O", 0.6409, 0.3014, 0.643], ["O", 0.1526, 0.1528, 0.7563], ["Si", 0.5398, 0.998, 0.8697], ["Dy", 0.9888, 0.3599, 0.6743], ["O", 0.8747, 0.0407, 0.6944], ["O", 0.3151, 0.8586, 0.6915], ["Dy", 0.8081, 0.9083, 0.7969], ["O", 0.3723, 0.4882, 0.7298], ["Dy", 0.4096, 0.0412, 0.809], ["Dy", 0.1214, 0.1132, 0.6766], ["O", 0.3086, 0.1634, 0.6434], ["O", 0.0531, 0.6767, 0.75], ["O", 0.9878, 0.8727, 0.7866], ["O", 0.6024, 0.1097, 0.7058], ["Dy", 0.0311, 0.9417, 0.8594], ["O", 0.6276, 0.4348, 0.8542], ["Dy", 0.428, 0.1063, 0.6757], ["Dy", 0.1947, 0.5303, 0.7448], ["O", 0.9818, 0.7083, 0.8494], ["O", 0.3584, 0.6615, 0.9605], ["O", 0.4046, 0.735, 0.7597], ["Dy", 0.327, 0.006, 0.9355], ["O", 0.9672, 0.4695, 0.9639], ["O", 0.0906, 0.5931, 0.8898], ["Dy", 0.0195, 0.6972, 0.8004], ["O", 0.9696, 0.9599, 0.904], ["O", 0.6742, 0.3341, 0.9652], ["Dy", 0.2238, 0.773, 0.862], ["O", 0.4011, 0.2569, 0.8093], ["O", 0.6916, 0.0379, 0.8861], ["Dy", 0.8315, 0.2772, 0.7968], ["O", 0.3269, 0.4799, 0.9169], ["Dy", 0.1403, 0.175, 0.9303], ["O", 0.7259, 0.9256, 0.751], ["Dy", 0.5282, 0.9703, 0.7453], ["O", 0.2289, 0.7369, 0.8144], ["Si", 0.8114, 0.3363, 0.9493], ["O", 0.2907, 0.1347, 0.9035], ["Dy", 0.1329, 0.9282, 0.7424], ["O", 0.3446, 0.0011, 0.763], ["O", 0.1739, 0.8485, 0.6414], ["Dy", 0.6792, 0.4728, 0.6724], ["O", 0.4704, 0.8672, 0.8451], ["O", 0.9399, 0.1509, 0.7916], ["Dy", 0.8273, 0.8108, 0.9368], ["O", 0.8369, 0.661, 0.9647], ["O", 0.0186, 0.8667, 0.6979], ["Dy", 0.3987, 0.684, 0.8056], ["O", 0.1197, 0.2965, 0.7037], ["O", 0.5046, 0.0003, 0.6425], ["O", 0.8407, 0.1864, 0.6431], ["O", 0.6761, 0.8457, 0.6427], ["Dy", 0.0647, 0.7082, 0.6764], ["Dy", 0.1212, 0.4764, 0.9248], ["Dy", 0.8307, 0.5015, 0.7405], ["O", 0.5397, 0.1365, 0.8555], ["O", 0.2383, 0.467, 0.7914], ["O", 0.8878, 0.3285, 0.8437], ["O", 0.0193, 0.5223, 0.6424], ["O", 0.6187, 0.0937, 0.7878], ["Dy", 0.5847, 0.6687, 0.7421], ["O", 0.6015, 0.4522, 0.7564], ["Dy", 0.8497, 0.4757, 0.8704], ["Dy", 0.6106, 0.9441, 0.9307], ["O", 0.1652, 0.334, 0.6454], ["O", 0.823, 0.4859, 0.7938], ["Dy", 0.6123, 0.4714, 0.8063], ["O", 0.6061, 0.6763, 0.7963], ["Si", 0.3552, 0.7388, 0.6808], ["O", 0.1534, 0.3369, 0.9645], ["O", 0.5178, 0.5142, 0.6442], ["Dy", 0.3526, 0.4653, 0.6791], ["Dy", 0.9219, 0.1672, 0.8666], ["O", 0.9825, 0.9826, 0.6417], ["O", 0.8515, 0.9572, 0.8426], ["Dy", 0.3848, 0.2866, 0.738], ["Dy", 0.8165, 0.8208, 0.6764], ["O", 0.4988, 0.0034, 0.9635], ["O", 0.0284, 0.2656, 0.9069], ["O", 0.2513, 0.9855, 0.8467], ["O", 0.5081, 0.7675, 0.6953], ["O", 0.9945, 0.0008, 0.964], ["O", 0.6924, 0.8661, 0.9663], ["O", 0.1686, 0.8367, 0.9623], ["O", 0.7227, 0.6423, 0.7087], ["Dy", 0.394, 0.2342, 0.8623], ["Dy", 0.1751, 0.2433, 0.8022], ["O", 0.2705, 0.0936, 0.7085], ["O", 0.9378, 0.3529, 0.7496], ["O", 0.4236, 0.9261, 0.8989], ["O", 0.1463, 0.1894, 0.8495], ["Si", 0.4463, 0.5924, 0.939], ["Dy", 0.6768, 0.0153, 0.6719], ["O", 0.8112, 0.1861, 0.9622], ["O", 0.3471, 0.6819, 0.646], ["O", 0.5054, 0.5212, 0.9635]]}, "structure_after_r2scan": {"lattice_angstrom": [[9.228, 5.328, 0.0], [-9.228, 5.328, 0.0], [0.0, 0.0, 45.181]], "sites_fractional": [["Si", 0.0037, 0.5034, 0.6063], ["Si", 0.1685, 0.8376, 0.6059], ["Si", 0.9951, 0.995, 0.6056], ["Si", 0.1666, 0.3322, 0.608], ["Si", 0.3359, 0.6705, 0.6083], ["Si", 0.3276, 0.1659, 0.6069], ["Si", 0.5043, 0.5014, 0.6077], ["Si", 0.6678, 0.8348, 0.6062], ["Si", 0.4995, 0.9984, 0.6057], ["Si", 0.6597, 0.323, 0.6067], ["Si", 0.836, 0.6654, 0.6072], ["Si", 0.8348, 0.1695, 0.6059], ["C", 0.1702, 0.6696, 0.593], ["C", 0.335, 0.0032, 0.5924], ["C", 0.1627, 0.1656, 0.5929], ["C", 0.3347, 0.5013, 0.595], ["C", 0.4996, 0.8318, 0.5927], ["C", 0.4974, 0.3324, 0.5932], ["C", 0.6695, 0.6675, 0.5934], ["C", 0.8326, 0.0015, 0.5922], ["C", 0.6667, 0.1638, 0.5919], ["C", 0.8311, 0.4959, 0.5939], ["C", 0.999, 0.8309, 0.5921], ["C", 0.0029, 0.3357, 0.5931], ["Si", 0.1679, 0.6673, 0.5511], ["Si", 0.3338, 0.0009, 0.5508], ["Si", 0.1658, 0.1666, 0.551], ["Si", 0.3334, 0.5002, 0.5518], ["Si", 0.4995, 0.8326, 0.5509], ["Si", 0.4993, 0.333, 0.5512], ["Si", 0.6674, 0.6667, 0.5512], ["Si", 0.833, 0.0003, 0.5507], ["Si", 0.6666, 0.166, 0.5506], ["Si", 0.8326, 0.4991, 0.5514], ["Si", 0.9994, 0.8325, 0.5507], ["Si", 0.0007, 0.3336, 0.551], ["C", 0.1667, 0.5, 0.537], ["C", 0.3333, 0.8333, 0.537], ["C", 0.1667, 1.0, 0.537], ["C", 0.3333, 0.3333, 0.537], ["C", 0.5, 0.6667, 0.537], ["C", 0.5, 0.1667, 0.537], ["C", 0.6667, 0.5, 0.537], ["C", 0.8333, 0.8333, 0.537], ["C", 0.6667, 1.0, 0.537], ["C", 0.8333, 0.3333, 0.537], ["C", 0.0, 0.6667, 0.537], ["C", 0.0, 0.1667, 0.537], ["Si", 0.1667, 0.5, 0.4951], ["Si", 0.3333, 0.8333, 0.4951], ["Si", 0.1667, 1.0, 0.4951], ["Si", 0.3333, 0.3333, 0.4951], ["Si", 0.5, 0.6667, 0.4951], ["Si", 0.5, 0.1667, 0.4951], ["Si", 0.6667, 0.5, 0.4951], ["Si", 0.8333, 0.8333, 0.4951], ["Si", 0.6667, 1.0, 0.4951], ["Si", 0.8333, 0.3333, 0.4951], ["Si", 0.0, 0.6667, 0.4951], ["Si", 0.0, 0.1667, 0.4951], ["C", 0.1667, 0.6667, 0.4811], ["C", 0.3333, 0.0, 0.4811], ["C", 0.1667, 0.1667, 0.4811], ["C", 0.3333, 0.5, 0.4811], ["C", 0.5, 0.8333, 0.4811], ["C", 0.5, 0.3333, 0.4811], ["C", 0.6667, 0.6667, 0.4811], ["C", 0.8333, 0.0, 0.4811], ["C", 0.6667, 0.1667, 0.4811], ["C", 0.8333, 0.5, 0.4811], ["C", 0.0, 0.8333, 0.4811], ["C", 0.0, 0.3333, 0.4811], ["Si", 0.1667, 0.6667, 0.4393], ["Si", 0.3333, 0.0, 0.4393], ["Si", 0.1667, 0.1667, 0.4393], ["Si", 0.3333, 0.5, 0.4393], ["Si", 0.5, 0.8333, 0.4393], ["Si", 0.5, 0.3333, 0.4393], ["Si", 0.6667, 0.6667, 0.4393], ["Si", 0.8333, 0.0, 0.4393], ["Si", 0.6667, 0.1667, 0.4393], ["Si", 0.8333, 0.5, 0.4393], ["Si", 0.0, 0.8333, 0.4393], ["Si", 0.0, 0.3333, 0.4393], ["C", 1.0, 0.5, 0.4255], ["C", 0.1667, 0.8333, 0.4255], ["C", 0.0, 0.0, 0.4255], ["C", 0.1667, 0.3333, 0.4255], ["C", 0.3333, 0.6667, 0.4255], ["C", 0.3333, 0.1667, 0.4255], ["C", 0.5, 0.5, 0.4255], ["C", 0.6667, 0.8333, 0.4255], ["C", 0.5, 1.0, 0.4255], ["C", 0.6667, 0.3333, 0.4255], ["C", 0.8333, 0.6667, 0.4255], ["C", 0.8333, 0.1667, 0.4255], ["Si", 1.0, 0.5, 0.3836], ["Si", 0.1667, 0.8333, 0.3836], ["Si", 0.0, 0.0, 0.3836], ["Si", 0.1667, 0.3333, 0.3836], ["Si", 0.3333, 0.6667, 0.3836], ["Si", 0.3333, 0.1667, 0.3836], ["Si", 0.5, 0.5, 0.3836], ["Si", 0.6667, 0.8333, 0.3836], ["Si", 0.5, 1.0, 0.3836], ["Si", 0.6667, 0.3333, 0.3836], ["Si", 0.8333, 0.6667, 0.3836], ["Si", 0.8333, 0.1667, 0.3836], ["C", 0.1667, 0.6667, 0.3697], ["C", 0.3333, 0.0, 0.3697], ["C", 0.1667, 0.1667, 0.3697], ["C", 0.3333, 0.5, 0.3697], ["C", 0.5, 0.8333, 0.3697], ["C", 0.5, 0.3333, 0.3697], ["C", 0.6667, 0.6667, 0.3697], ["C", 0.8333, 0.0, 0.3697], ["C", 0.6667, 0.1667, 0.3697], ["C", 0.8333, 0.5, 0.3697], ["C", 0.0, 0.8333, 0.3697], ["C", 0.0, 0.3333, 0.3697], ["H", 0.1667, 0.6667, 0.346], ["H", 0.3333, 0.0, 0.346], ["H", 0.1667, 0.1667, 0.346], ["H", 0.3333, 0.5, 0.346], ["H", 0.5, 0.8333, 0.346], ["H", 0.5, 0.3333, 0.346], ["H", 0.6667, 0.6667, 0.346], ["H", 0.8333, 0.0, 0.346], ["H", 0.6667, 0.1667, 0.346], ["H", 0.8333, 0.5, 0.346], ["H", 0.0, 0.8333, 0.346], ["H", 0.0, 0.3333, 0.346], ["Si", 0.9956, 0.4957, 0.0005], ["Si", 0.1638, 0.8315, 0.998], ["Si", 0.9995, 0.9997, 0.0], ["Si", 0.164, 0.3317, 0.9995], ["Si", 0.3375, 0.6646, 0.9981], ["Si", 0.3295, 0.1657, 0.9993], ["Si", 0.5012, 0.5037, 0.9995], ["Si", 0.6719, 0.8387, 0.0019], ["Si", 0.4984, 0.9997, 0.0002], ["Si", 0.6642, 0.333, 0.0013], ["Si", 0.8342, 0.6643, 0.0001], ["Si", 0.8299, 0.1675, 0.0002], ["C", 0.1673, 0.6641, 0.0112], ["C", 0.3315, 0.9988, 0.0132], ["C", 0.1654, 0.1666, 0.0138], ["C", 0.3328, 0.4991, 0.0133], ["C", 0.4994, 0.8328, 0.0133], ["C", 0.4983, 0.3346, 0.0127], ["C", 0.6679, 0.6681, 0.014], ["C", 0.8361, 0.0054, 0.0145], ["C", 0.6639, 0.1656, 0.0143], ["C", 0.8322, 0.4983, 0.0147], ["C", 1.0, 0.8327, 0.0137], ["C", 0.9977, 0.3318, 0.014], ["Si", 0.167, 0.666, 0.0548], ["Si", 0.3326, 0.9997, 0.0552], ["Si", 0.1663, 0.1664, 0.0555], ["Si", 0.3332, 0.4999, 0.0553], ["Si", 0.4992, 0.8327, 0.0555], ["Si", 0.4994, 0.3336, 0.0553], ["Si", 0.6669, 0.6667, 0.0557], ["Si", 0.8344, 0.0017, 0.056], ["Si", 0.6661, 0.1662, 0.056], ["Si", 0.8333, 0.4998, 0.056], ["Si", 0.0004, 0.8335, 0.0554], ["Si", 0.9993, 0.3325, 0.0557], ["C", 0.1667, 0.5, 0.0695], ["C", 0.3333, 0.8333, 0.0695], ["C", 0.1667, 1.0, 0.0695], ["C", 0.3333, 0.3333, 0.0695], ["C", 0.5, 0.6667, 0.0695], ["C", 0.5, 0.1667, 0.0695], ["C", 0.6667, 0.5, 0.0695], ["C", 0.8333, 0.8333, 0.0695], ["C", 0.6667, 1.0, 0.0695], ["C", 0.8333, 0.3333, 0.0695], ["C", 0.0, 0.6667, 0.0695], ["C", 0.0, 0.1667, 0.0695], ["Si", 0.1667, 0.5, 0.1115], ["Si", 0.3333, 0.8333, 0.1115], ["Si", 0.1667, 1.0, 0.1115], ["Si", 0.3333, 0.3333, 0.1115], ["Si", 0.5, 0.6667, 0.1115], ["Si", 0.5, 0.1667, 0.1115], ["Si", 0.6667, 0.5, 0.1115], ["Si", 0.8333, 0.8333, 0.1115], ["Si", 0.6667, 1.0, 0.1115], ["Si", 0.8333, 0.3333, 0.1115], ["Si", 0.0, 0.6667, 0.1115], ["Si", 0.0, 0.1667, 0.1115], ["C", 0.1667, 0.6667, 0.1254], ["C", 0.3333, 0.0, 0.1254], ["C", 0.1667, 0.1667, 0.1254], ["C", 0.3333, 0.5, 0.1254], ["C", 0.5, 0.8333, 0.1254], ["C", 0.5, 0.3333, 0.1254], ["C", 0.6667, 0.6667, 0.1254], ["C", 0.8333, 0.0, 0.1254], ["C", 0.6667, 0.1667, 0.1254], ["C", 0.8333, 0.5, 0.1254], ["C", 0.0, 0.8333, 0.1254], ["C", 0.0, 0.3333, 0.1254], ["Si", 0.1667, 0.6667, 0.1672], ["Si", 0.3333, 0.0, 0.1672], ["Si", 0.1667, 0.1667, 0.1672], ["Si", 0.3333, 0.5, 0.1672], ["Si", 0.5, 0.8333, 0.1672], ["Si", 0.5, 0.3333, 0.1672], ["Si", 0.6667, 0.6667, 0.1672], ["Si", 0.8333, 0.0, 0.1672], ["Si", 0.6667, 0.1667, 0.1672], ["Si", 0.8333, 0.5, 0.1672], ["Si", 0.0, 0.8333, 0.1672], ["Si", 0.0, 0.3333, 0.1672], ["C", 1.0, 0.5, 0.181], ["C", 0.1667, 0.8333, 0.181], ["C", 0.0, 0.0, 0.181], ["C", 0.1667, 0.3333, 0.181], ["C", 0.3333, 0.6667, 0.181], ["C", 0.3333, 0.1667, 0.181], ["C", 0.5, 0.5, 0.181], ["C", 0.6667, 0.8333, 0.181], ["C", 0.5, 1.0, 0.181], ["C", 0.6667, 0.3333, 0.181], ["C", 0.8333, 0.6667, 0.181], ["C", 0.8333, 0.1667, 0.181], ["Si", 1.0, 0.5, 0.2229], ["Si", 0.1667, 0.8333, 0.2229], ["Si", 0.0, 0.0, 0.2229], ["Si", 0.1667, 0.3333, 0.2229], ["Si", 0.3333, 0.6667, 0.2229], ["Si", 0.3333, 0.1667, 0.2229], ["Si", 0.5, 0.5, 0.2229], ["Si", 0.6667, 0.8333, 0.2229], ["Si", 0.5, 1.0, 0.2229], ["Si", 0.6667, 0.3333, 0.2229], ["Si", 0.8333, 0.6667, 0.2229], ["Si", 0.8333, 0.1667, 0.2229], ["C", 0.1667, 0.6667, 0.2369], ["C", 0.3333, 0.0, 0.2369], ["C", 0.1667, 0.1667, 0.2369], ["C", 0.3333, 0.5, 0.2369], ["C", 0.5, 0.8333, 0.2369], ["C", 0.5, 0.3333, 0.2369], ["C", 0.6667, 0.6667, 0.2369], ["C", 0.8333, 0.0, 0.2369], ["C", 0.6667, 0.1667, 0.2369], ["C", 0.8333, 0.5, 0.2369], ["C", 0.0, 0.8333, 0.2369], ["C", 0.0, 0.3333, 0.2369], ["H", 0.1667, 0.6667, 0.2606], ["H", 0.3333, 0.0, 0.2606], ["H", 0.1667, 0.1667, 0.2606], ["H", 0.3333, 0.5, 0.2606], ["H", 0.5, 0.8333, 0.2606], ["H", 0.5, 0.3333, 0.2606], ["H", 0.6667, 0.6667, 0.2606], ["H", 0.8333, 0.0, 0.2606], ["H", 0.6667, 0.1667, 0.2606], ["H", 0.8333, 0.5, 0.2606], ["H", 0.0, 0.8333, 0.2606], ["H", 0.0, 0.3333, 0.2606], ["O", 0.8769, 0.4682, 0.6945], ["O", 0.8204, 0.3493, 0.9146], ["O", 0.4657, 0.3259, 0.6924], ["Dy", 0.9485, 0.1265, 0.7394], ["O", 0.5824, 0.7282, 0.921], ["O", 0.8414, 0.6609, 0.6446], ["O", 0.2205, 0.5729, 0.6942], ["O", 0.3186, 0.1586, 0.9633], ["O", 0.6367, 0.2936, 0.6424], ["O", 0.1526, 0.1312, 0.7562], ["Si", 0.5442, 0.9783, 0.8688], ["Dy", 0.9903, 0.3496, 0.6738], ["O", 0.8736, 0.0376, 0.6936], ["O", 0.3005, 0.8424, 0.6912], ["Dy", 0.8103, 0.8842, 0.7965], ["O", 0.375, 0.4681, 0.7302], ["Dy", 0.4054, 0.0119, 0.8074], ["Dy", 0.1178, 0.1047, 0.6762], ["O", 0.3061, 0.1602, 0.6431], ["O", 0.0568, 0.6493, 0.7499], ["O", 0.9812, 0.8418, 0.7835], ["O", 0.595, 0.1008, 0.7057], ["Dy", 0.0364, 0.9236, 0.8608], ["O", 0.6312, 0.411, 0.8529], ["Dy", 0.4202, 0.0935, 0.6747], ["Dy", 0.1974, 0.5097, 0.7443], ["O", 0.9884, 0.6912, 0.8485], ["O", 0.3572, 0.6595, 0.9605], ["O", 0.406, 0.7131, 0.7596], ["Dy", 0.3276, 0.9949, 0.9357], ["O", 0.9687, 0.4664, 0.9634], ["O", 0.0914, 0.5768, 0.8886], ["Dy", 0.0224, 0.6762, 0.7996], ["O", 0.9697, 0.9558, 0.9037], ["O", 0.676, 0.3315, 0.9647], ["Dy", 0.23, 0.7568, 0.8614], ["O", 0.4026, 0.2355, 0.8076], ["O", 0.6977, 0.0235, 0.8848], ["Dy", 0.8271, 0.2478, 0.7981], ["O", 0.3321, 0.4855, 0.9161], ["Dy", 0.1427, 0.1635, 0.9309], ["O", 0.7277, 0.9064, 0.7506], ["Dy", 0.5277, 0.9484, 0.7435], ["O", 0.2419, 0.7368, 0.8125], ["Si", 0.8133, 0.3324, 0.9494], ["O", 0.2899, 0.1199, 0.9026], ["Dy", 0.1337, 0.9075, 0.7411], ["O", 0.3482, 0.9851, 0.7605], ["O", 0.1714, 0.8472, 0.6414], ["Dy", 0.6782, 0.4628, 0.6727], ["O", 0.4731, 0.8412, 0.8456], ["O", 0.9402, 0.1273, 0.7915], ["Dy", 0.8247, 0.806, 0.9372], ["O", 0.8362, 0.6568, 0.9645], ["O", 0.008, 0.8505, 0.6981], ["Dy", 0.4008, 0.6633, 0.8054], ["O", 0.121, 0.2865, 0.7043], ["O", 0.5015, 0.9931, 0.6419], ["O", 0.8395, 0.1819, 0.6426], ["O", 0.672, 0.8424, 0.6422], ["Dy", 0.0589, 0.6988, 0.675], ["Dy", 0.1229, 0.466, 0.9252], ["Dy", 0.837, 0.4673, 0.7416], ["O", 0.5441, 0.1126, 0.8521], ["O", 0.239, 0.4474, 0.7916], ["O", 0.8942, 0.3059, 0.8441], ["O", 0.0185, 0.5149, 0.6424], ["O", 0.6164, 0.0683, 0.7867], ["Dy", 0.5856, 0.6506, 0.7427], ["O", 0.6118, 0.434, 0.7549], ["Dy", 0.8557, 0.4561, 0.8695], ["Dy", 0.6225, 0.9519, 0.9312], ["O", 0.1648, 0.3288, 0.6455], ["O", 0.8263, 0.4607, 0.7945], ["Dy", 0.6146, 0.4481, 0.8055], ["O", 0.6069, 0.653, 0.7956], ["Si", 0.3525, 0.7305, 0.6809], ["O", 0.1545, 0.3301, 0.9639], ["O", 0.5174, 0.506, 0.6441], ["Dy", 0.3557, 0.453, 0.6793], ["Dy", 0.9298, 0.1462, 0.8673], ["O", 0.9786, 0.9772, 0.6413], ["O", 0.8612, 0.9367, 0.8418], ["Dy", 0.3879, 0.2659, 0.7378], ["Dy", 0.8102, 0.814, 0.6753], ["O", 0.5008, 0.0006, 0.9633], ["O", 0.0368, 0.2577, 0.9063], ["O", 0.255, 0.9674, 0.8465], ["O", 0.5089, 0.777, 0.696], ["O", 0.9919, 0.9951, 0.9637], ["O", 0.6937, 0.8643, 0.9664], ["O", 0.166, 0.831, 0.9621], ["O", 0.6936, 0.6309, 0.7043], ["Dy", 0.3975, 0.2094, 0.8612], ["Dy", 0.1767, 0.2234, 0.8019], ["O", 0.262, 0.0772, 0.7076], ["O", 0.9355, 0.327, 0.7505], ["O", 0.43, 0.9193, 0.8982], ["O", 0.1507, 0.168, 0.8489], ["Si", 0.4482, 0.5959, 0.9391], ["Dy", 0.6742, 0.012, 0.6713], ["O", 0.8125, 0.182, 0.9621], ["O", 0.3459, 0.6777, 0.646], ["O", 0.5061, 0.5213, 0.963]]}, "definitions": "The barrier for holes is the channel's valence edge less the insulator's, and that for electrons is the insulator's conduction edge less the channel's. By our own rule, the glass's valence edge passes over one filled level for every 20 anions, which in oxides usually puts it 0.2 to 0.7 eV under the highest, and with nitrogen can put it further. Its conduction edge passes over up to as many empty levels that are spread over fewer than ten atoms.", "run_times": ["r²SCAN and HSE06 on the channel's crystal in our DFT code (8 atoms): 8 s on 16 vCPUs (Intel Xeon).", "melt, quench and vibrations of the glass with PET-MAD, 6 runs (102 atoms): 1,871 to 2,344 s each on 4 vCPUs (AMD EPYC, Intel Xeon).", "r²SCAN relaxation of the glass in our DFT code, 6 runs (102 atoms): 235 to 372 s each on 16 vCPUs (AMD EPYC, Intel Xeon).", "levels of the glass in our DFT code, once with HSE06 and twice with dielectric-dependent PBE0, 6 runs (102 atoms): 291 to 630 s each on 16 vCPUs (AMD EPYC, Intel Xeon).", "melt and quench of the insulator on the channel with PET-MAD, 10 runs (272 atoms): 1,136 to 2,006 s each on 16 vCPUs (AMD EPYC).", "r²SCAN relaxation of the stack in our DFT code, 10 runs (368 atoms): 207 to 500 s each on 16 vCPUs (Intel Xeon)."]}